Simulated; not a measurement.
{"formula": "Zr2Fe3Al", "space_group": "R-3m", "property": "relaxed structure and formation energy", "method": {"name": "r²SCAN", "program": "dft", "known_error": "On magnetic metals in our tests, it missed measured formation enthalpies by 0.08 eV per atom and volumes by 2% on average. Its competing phases and elements may have used any of our builds. Put on one zero, their energies agreed within 0.13 meV per atom in nine of ten, but about one magnetic run in fifty ended in another state."}, "notes": ["A learned potential took the relaxation's first steps, and DFT finished it. No distortion of lower symmetry was looked for, except any that an order of spins or orbitals brings, so the crystal may be unstable against one.", "The hull is built from a list of measured and predicted phases of these elements, in the same method. Most of those were relaxed by a learned potential and then loosely by DFT, which in a few left the potential's cell as it was.", "In our tests the cohesive energies of 22 transition metals missed by 0.4 eV per atom on average, and a compound carries its elements' errors in proportion.", "The states at the Fermi level are averaged over about 0.1 eV.", "The formation energy is relative to ω-Zr (lower in r²SCAN than its usual form), ferromagnetic bcc Fe and fcc Al.", "The relaxed crystal is itself among the listed phases, one from the Materials Project.", "r²SCAN puts the magnetic metals Cr, Fe and Co too low in energy beside many of their compounds, so one that has been made can seem unstable, most of all where that element is among its competing phases. In our tests, the formation energies of CoSb, Co₂P, Zr₂Co, HfCo₂, FeGe, FeSi and Cr₃Si lay about 0.1 to 0.2 eV per atom above measured ones, but those of Pt's alloys with Cr or Fe (CrPt₃, FePt, FePt₃ and Fe₃Pt) lay about as far below.", "r²SCAN can give a metal moments that are too large, or that the real one lacks, and can choose the wrong order."], "caution": "Some of these results are doubtful; see the notes after them.", "values": {"formation_energy_eV_per_atom": -0.295, "energy_above_hull_meV_per_atom": 15, "cohesive_energy_eV_per_atom": 5.12, "band_gap_eV": 0.0, "states_at_fermi_level_per_eV_per_atom": 0.78, "unenhanced_sommerfeld_coefficient_mJ_per_K2_per_mol_of_atoms": 1.84, "density_g_per_cm3": 6.81, "volume_Å3_per_atom": 15.32, "magnetic_order": "antiferromagnetic", "kind_of_order_is_decided_in_this_method": true, "net_moment_μB_per_formula_unit": 0.0, "dimensions_of_bonding": 3, "is_polar": false, "nearest_neighbours_Å": {"Fe–Fe": 2.52, "Fe–Al": 2.55, "Zr–Fe": 2.95}, "neighbours": {"Zr": "9 Fe (6 at 2.95 and 3 at 3.02 Å), 3 Al at 2.96 Å and 4 Zr (1 at 3.06 and 3 at 3.12 Å)", "Fe": "4 Fe at 2.52 Å, 2 Al at 2.55 Å and 6 Zr (4 at 2.95 and 2 at 3.02 Å) [icosahedron]", "Al": "6 Fe at 2.55 Å and 6 Zr at 2.96 Å [icosahedron]"}, "lowest_mixture_of_other_formulas": [{"formula": "ZrFe2", "space_group": "Fd-3m", "share_of_atoms": 0.667, "formation_energy_eV_per_atom": -0.199, "structure_is_from": "the Materials Project"}, {"formula": "Zr2FeAl3", "space_group": "P6_3/mmc", "share_of_atoms": 0.333, "formation_energy_eV_per_atom": -0.508, "structure_is_from": "Alexandria"}], "energy_above_that_mixture_meV_per_atom": 7}, "structure": {"cell": {"a": 5.037, "c": 12.55}, "sites": [["Zr", "6c", 0, 0, 0.378], ["Fe", "9d", 0.5, 0, 0.5], ["Al", "3a", 0, 0, 0]], "relaxed_in": "r²SCAN", "before_relaxation": {"source": "a calculated one from the Alexandria database", "space_group": "R-3m", "cell": {"a": 5.019, "c": 12.393}, "sites": [["Zr", "6c", 0, 0, 0.3785], ["Fe", "9d", 0.5, 0, 0.5], ["Al", "3a", 0, 0, 0]]}}, "notes_on_the_results": {"notes": ["The crystal lies 15 meV per atom above another structure of this formula, one from the Materials Project in space group P6_3/mmc. That structure has a formation energy of −0.310 eV per atom and 15.3 Å³ per atom, and is listed with 12 atoms in its primitive cell. On its own mesh of k-points, that structure's gap is zero in r²SCAN."]}, "run_times": {"relaxation_and_ground_state": ["The learned potential PET-OMat, first guess at the structure, which DFT may not use (6 atoms): 12 s on 4 vCPUs (AMD EPYC).", "r²SCAN single point, 5 runs (6 atoms, spin-polarised): from 6 s (5×5×5 k-mesh) to 19 s (432 k-points, light settings) on 4 vCPUs (AMD EPYC), summing to 62 s.", "r²SCAN single point (12 atoms, 200 k-points, spin-polarised, light settings): 23 s on 16 vCPUs (AMD EPYC).", "r²SCAN relaxation, 3 runs (spin-polarised): from 12 s (6 atoms, 432 k-points, 7 steps) to 29 s (12 atoms, 242 k-points, 7 steps) on 16 vCPUs, summing to 55 s.", "r²SCAN single point, 10 runs: from 3 s (6 atoms, 7×7×7 k-mesh, light settings) to 23 s (6 atoms, 7×7×7 k-mesh, spin-polarised, light settings) on 4 vCPUs (AMD EPYC), summing to 1.8 min.", "r²SCAN single point, 8 runs (spin-polarised): from 7 s (12 atoms, 256 k-points, light settings) to 20 s (24 atoms, 128 k-points, light settings) on 16 vCPUs (AMD EPYC), summing to 92 s.", "r²SCAN single point with band energies (12 atoms, 512 k-points, bands at 150 k-points, spin-polarised): 22 s on 16 vCPUs (AMD EPYC).", "Together these used 63 vCPU-minutes."]}}